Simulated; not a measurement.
{"material": "amorphous Si₃₇B₃₄P₂₉ oxide", "nominal_atomic_percent": {"B": 11.43, "O": 66.39, "P": 9.75, "Si": 12.44}, "how_its_cells_were_made": "The learned potential PET-MAD-S 1.6 cooled 6 melts of about 102 atoms (starting temperature 3800 to 4500 K) at 100 to 120 K/ps, with its pressure corrected to DFT's, to 45% of their starting temperature, and then to 300 K in a few ps. VASP, in r²SCAN+rVV10 without spin, then relaxed each glass's atoms and volume at 0 K. Springs kept the hot anions from pairing. So fast a quench leaves more disorder than a real glass has, and the composition may really crystallise or unmix.", "cell": "Number 1 of 6. One cell's values scatter about the glass's.", "atoms_in_the_cell": {"B": 12, "O": 69, "P": 10, "Si": 13}, "structure": {"method": "A learned potential's quench, last relaxed in r²SCAN+rVV10 by our DFT code.", "cubic_cell_side_angstrom": 11.109, "positions_angstrom": {"B": [[3.93, 4.48, 0.12], [6.51, 8.91, 3.64], [3.25, 10.55, 3.32], [0.88, 5.28, 5.83], [6.53, 2.16, 3.32], [10.19, 7.0, 5.94], [8.87, 9.67, 3.65], [3.85, 1.59, 8.63], [10.68, 8.21, 2.55], [3.87, 5.86, 2.18], [6.77, 0.9, 1.26], [9.79, 9.13, 7.27]], "O": [[1.64, 10.5, 8.33], [1.2, 0.61, 6.03], [2.84, 2.48, 8.0], [5.95, 3.11, 4.12], [9.32, 6.32, 5.04], [0.69, 5.59, 10.62], [2.05, 10.23, 2.76], [8.35, 4.05, 4.81], [2.39, 1.2, 1.27], [9.58, 1.6, 10.41], [8.37, 8.33, 10.87], [10.39, 10.34, 7.17], [3.46, 1.34, 9.99], [7.69, 3.94, 1.96], [6.24, 5.25, 5.67], [4.72, 6.33, 3.18], [4.55, 8.87, 0.45], [9.07, 8.8, 8.39], [5.55, 8.45, 4.47], [6.35, 8.85, 2.23], [4.5, 7.08, 9.87], [0.18, 6.41, 6.41], [5.93, 10.89, 0.77], [5.41, 6.23, 7.84], [7.79, 1.99, 8.78], [1.68, 5.64, 4.71], [0.98, 2.23, 10.53], [2.73, 2.63, 5.34], [10.38, 3.84, 9.35], [9.35, 5.99, 9.95], [3.35, 0.26, 4.39], [2.86, 7.94, 4.04], [9.79, 8.26, 6.23], [4.21, 6.65, 5.78], [9.54, 8.63, 3.14], [7.61, 9.48, 4.14], [4.45, 5.26, 1.13], [6.85, 2.9, 6.65], [2.52, 6.06, 2.27], [4.19, 4.32, 6.71], [9.81, 2.05, 2.58], [6.08, 9.06, 9.47], [3.56, 9.35, 9.34], [10.91, 8.49, 1.22], [8.54, 6.25, 1.3], [4.42, 10.18, 2.65], [10.38, 9.93, 10.39], [8.02, 0.32, 1.8], [9.79, 4.99, 3.0], [11.05, 1.5, 8.19], [10.82, 4.3, 5.21], [8.06, 10.84, 9.81], [0.03, 10.98, 1.39], [1.13, 1.38, 3.55], [3.25, 9.2, 6.81], [5.17, 2.12, 8.55], [0.39, 7.41, 3.26], [7.15, 1.66, 0.03], [3.91, 0.3, 7.87], [3.01, 3.54, 0.42], [6.61, 4.37, 8.85], [1.54, 4.5, 6.81], [7.68, 1.57, 3.89], [1.69, 9.66, 11.08], [9.45, 10.92, 3.73], [4.43, 4.63, 9.98], [6.76, 6.27, 10.41], [9.86, 4.28, 0.61], [6.03, 1.71, 2.16]], "P": [[5.0, 5.6, 6.54], [8.83, 1.03, 2.95], [9.61, 4.88, 4.56], [8.12, 1.25, 10.06], [0.32, 9.74, 0.43], [3.14, 10.09, 7.97], [10.49, 5.01, 10.39], [5.29, 9.72, 1.48], [8.85, 4.77, 1.72], [4.78, 8.56, 9.91]], "Si": [[10.85, 2.27, 9.57], [2.74, 3.45, 6.75], [8.91, 9.45, 9.85], [6.48, 2.9, 8.24], [6.83, 3.74, 5.31], [2.52, 2.08, 11.03], [8.19, 6.74, 10.86], [2.09, 1.24, 4.85], [5.59, 5.64, 9.45], [0.54, 0.19, 7.42], [4.34, 7.4, 4.34], [1.82, 6.74, 3.57], [1.32, 0.49, 2.22]]}}, "density": {"method": "The volume that VASP's r²SCAN+rVV10 gave after the learned potential's quench.", "known_error": "It was 4% from the measured density (root mean square) in 45 oxide glasses and dense films.", "g_per_cm3": 2.31}, "thermal_conductivity": {"method": "Calculated by the harmonic theory of Allen and Feldman, in r²SCAN+rVV10 without spin, by our plane-wave PAW DFT code. That relaxed the cell's atoms again at its volume, to 0.003 eV/Å, and found its force constants by perturbation theory, at 500 eV and Γ. They were interpolated to 4×4×4 wavevectors, with the long-ranged forces of the Born charges. A mode's diffusivity sums its couplings to the others by the heat flux, and we gave that sum's delta function a Gaussian's standard deviation of 1.6 meV, which is four spacings of the lower half of the modes. The modes have Bose–Einstein statistics, and the structure is frozen at every temperature. Anharmonicity, the long free paths of sound waves, any electrons' heat and a film's interfaces are left out.", "known_error": "It usually reads low, and it failed its check on films. For about 55 bulk oxide glasses at room temperature, it gave a median 0.8 of the measured value, and 0.65 to 1.1 for eight in ten. About a quarter of those were measured as diffusivities, which we multiplied by our own heat capacities. For 19 oxide and nitride films the median was 0.8 too, but that range was 0.5 to 1.6, and it predicted the changes between one laboratory's films no better than assuming none. In–Zn and In–Ga–Zn oxides read 0.45 to 0.75, and no oxide of Hf or Zr could be checked. Other temperatures are nearly unchecked, and the cold values can be much lower still, as Si₃N₄'s was at 100 K.", "at_300_k_w_per_m_k": 0.778, "along_x_y_and_z_at_300_k_w_per_m_k": [0.72, 0.777, 0.839], "by_temperature_w_per_m_k": {"100 K": 0.391, "150 K": 0.536, "200 K": 0.641, "250 K": 0.718, "300 K": 0.778, "400 K": 0.864, "500 K": 0.92, "600 K": 0.958}}, "dielectric_response": {"method": "Perturbation theory in r²SCAN+rVV10 by our DFT code, on a shifted 2×2×2 mesh, with the ions' part from the harmonic modes at Γ. One soft mode can dominate that part in a cell.", "known_error": "These weren't themselves checked against measurements. In 356 oxide cells both constants were a median 2% above those of a method in VASP, whose static constant erred by about 25% against measured oxides. That one was 1.6 to 1.8 times too high for five of nine films with much La or Zr, and only 0.4 to 0.6 of the four highest measured constants, those of Nb₂O₅, SrTa₂O₆, LaLuO₃ and a bismuth borate.", "electronic_dielectric_constant": 2.26, "static_dielectric_constant": 4.26, "mean_born_charges_e": {"B": 2.39, "O": -1.56, "P": 3.49, "Si": 3.38}}, "run_times": ["r²SCAN+rVV10 relaxation, perturbation theory with a field and Allen–Feldman sums in our DFT code (104 atoms): 581 s on 16 vCPUs (AMD EPYC)."]}